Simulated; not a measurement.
{"formula": "Cu2CdGeTe4", "space_group": "I-42m", "property": "Raman spectrum", "method": {"name": "harmonic modes at Γ, from force constants by displacements in r²SCAN+rVV10, and Born charges and Raman tensors by perturbation theory in r²SCAN, with Placzek's formula for a powder's areas at 532 nm and 300 K, off resonance", "program": "The DFT code, with our own scripts for the modes, their symmetries and their areas", "known_error": "In our tests on 40 insulators, half of 110 measured Raman lines were met within 1.4%, and nine in ten within 7%."}, "notes": ["Strongest means of largest area. Widths aren't calculated, and a narrow line may stand taller.", "Polar modes are given at their transverse frequencies, with only the Raman area that is scattered near those. Their longitudinal and oblique waves scatter at other frequencies, and are left out of the lines, the total and the shares.", "Stability away from Γ wasn't calculated.", "The remaining notes are on the crystal's structure and ground state.", "r²SCAN+rVV10 puts Cu's and Ag's filled d levels too high, so such a compound's gap is typically 0.6 to 1.1 eV too narrow, and can close.", "With spin–orbit coupling a gap in r²SCAN+rVV10 is usually too narrow, so it needn't be nearer the real one than the gap without."], "caution": "Some of these results are doubtful; see the notes after them.", "structure": {"cell": {"a": 6.151, "c": 11.918}, "sites": [["Cu", "4d", 0, 0.5, 0.25], ["Cd", "2a", 0, 0, 0], ["Ge", "2b", 0, 0, 0.5], ["Te", "8i", 0.2359, 0.2359, 0.3622]], "relaxed_in": "r²SCAN+rVV10", "starting_structure": "a calculated one from the Materials Project"}, "values": {"lines_allowed_by_symmetry": 14, "strongest_line_cm-1": null, "strongest_line_percent_of_area": null, "strongest_line_efficiency_1e-9_per_cm_per_sr": null, "total_efficiency_1e-9_per_cm_per_sr": null, "lines": [{"frequency_cm-1": 42, "symmetry": "E", "area_percent_of_strongest": null, "kinetic_energy_and_motion": "Te 49%, Cd 28%, Cu 21%"}, {"frequency_cm-1": 64, "symmetry": "B1", "area_percent_of_strongest": null, "kinetic_energy_and_motion": "Cu 61%, Te 39%"}, {"frequency_cm-1": 74, "symmetry": "E", "area_percent_of_strongest": null, "kinetic_energy_and_motion": "Te 59%, Cu 19%, Ge 17%"}, {"frequency_cm-1": 131, "symmetry": "A1", "area_percent_of_strongest": null, "kinetic_energy_and_motion": "Te 100%"}, {"frequency_cm-1": 134, "symmetry": "E", "area_percent_of_strongest": null, "kinetic_energy_and_motion": "Cd 47%, Te 26%, Cu 26%"}, {"frequency_cm-1": 142, "symmetry": "B2", "area_percent_of_strongest": null, "kinetic_energy_and_motion": "Cu 79%; stretches Cu–Te"}, {"frequency_cm-1": 143, "symmetry": "A1", "area_percent_of_strongest": null, "kinetic_energy_and_motion": "Te 100%"}, {"frequency_cm-1": 177, "symmetry": "E", "area_percent_of_strongest": null, "kinetic_energy_and_motion": "Cu 60%, Te 40%; stretches Cu–Te"}, {"frequency_cm-1": 209, "symmetry": "E", "area_percent_of_strongest": null, "kinetic_energy_and_motion": "Ge 70%, Te 30%; stretches Ge–Te"}, {"frequency_cm-1": 227, "symmetry": "B2", "area_percent_of_strongest": null, "kinetic_energy_and_motion": "Ge 74%, Te 25%; stretches Ge–Te"}], "other_lines_cm-1": [65, 161, 163, 172], "optical_modes_by_where_symmetry_allows_them": {"Raman": "2A1 + 2B1", "Raman and infrared": "4B2 + 6E", "neither Raman nor infrared": "A2"}, "mean_electronic_permittivity": null}, "ground_state": {"method": "r²SCAN+rVV10", "program": "dft", "energy_above_hull_meV_per_atom": 13, "magnetic_order": "none"}, "notes_on_the_results": {"notes": ["Of the 14 lines, 10 are described in full.", "In r²SCAN+rVV10 the crystal has almost no gap, so any laser would be in resonance.", "In r²SCAN+rVV10 the least direct gap is only 0.20 eV, which is too small for us to rely on the response to a field.", "The response to a field didn't converge with the k-points.", "The DFT code puts the error of ε∞ at 14.", "In r²SCAN+rVV10 the least direct gap is only 0.20 eV, which is too small for us to rely on a response of third order.", "The program's own bound on the numerical error of the Raman tensors, in r²SCAN, stayed over a quarter of their largest entry on the meshes that were tried. That happens where the bands are light and the gap is narrow, and here the gap on the k-mesh is about 0.2 eV. So the lines' areas, the permittivity and any longitudinal frequency are unsettled, and nothing that rests on them counts as a value.", "Its lines under 50 cm⁻¹ aren't counted among the strongest, in the shares or in the efficiencies. They lie close to the laser's own line, and their areas go nearly as the inverse square of an unsure frequency. As calculated, and in percent of the strongest line above 50 cm⁻¹, the area is 7 at 42 cm⁻¹.", "By the unsettled areas, the line of largest area above 50 cm⁻¹, at 143 cm⁻¹ and of symmetry A1, has an efficiency of 149407 × 10⁻⁹ per cm and steradian, and 48% of the area of all the transverse lines above 50 cm⁻¹. Together, they have 311318 in the same unit.", "The Raman tensors hadn't settled with the k-points and the real-space grids. The DFT code bounds their error by 594% of the largest entry, and a strength goes as their square.", "With a least direct gap of only 0.20 eV in r²SCAN+rVV10, the Raman strengths are rough, and in our test a gap of 1.2 eV gave ZnO the wrong strongest line. They grow fast as a gap narrows, so any error in the gap shows in them, and a laser of 2.33 eV that is near the real gap, or above it, gives other strengths, by resonance.", "Spin–orbit coupling, which this spectrum leaves out, closes the crystal's calculated gap, and if it closes the real one these values don't hold."]}, "run_times": {"this_property": ["r²SCAN+rVV10 finite-difference Γ-point phonons with their ground state, 2 runs (8 atoms): 6.1 min (200 k-points) and 11 min (800 k-points) on 16 vCPUs.", "r²SCAN DFPT permittivity and Born charges with their ground state (8 atoms, 200 k-points, 800-point k-mesh for the field's response in a reduced basis): 5.7 min on 16 vCPUs (Intel Xeon).", "r²SCAN DFPT permittivity and Born charges with their ground state (8 atoms, 800 k-points, 1,920-point k-mesh for the field's response in a reduced basis): 8.9 min on 32 vCPUs (AMD EPYC).", "r²SCAN DFPT Raman tensors and χ⁽²⁾ with their ground state, 2 runs (8 atoms): 44 min (4×4×4 k-mesh, 288-point k-mesh for the field's response in a reduced basis) and 64 min (5×5×5 k-mesh, 640-point k-mesh for the field's response in a reduced basis) on 16 vCPUs (AMD EPYC).", "Together these used 40 vCPU-hours."]}}